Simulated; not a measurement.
{"formula": "AlN", "space_group": "P6_3mc", "property": "a dopant's or impurity's charge states, levels and formation energy", "of": {"defect": "Pb on Al's site"}, "series": ["Guests on Al's site in AlN (P6_3mc)", "Pb on Al's site in different crystals"], "results": {"r²SCAN": {"method": {"name": "r²SCAN supercell at one k-point, searched from several starting structures in PBEsol, corrected for its size, and set against HSE06's band edges, with the energies of the states that are stable or nearly so from a larger supercell of 156 atoms", "program": "VASP 6.6.1 for the supercells and the alignment of the band edges, and our DFT code for the host's permittivities, gap in HSE06 and competing phases, with our own scripts for the search, the relaxations and the size correction", "known_error": "As it's run here, 16 levels of single donors were 0.12 eV from measured ones on average, or 39% of their mean depth. It gave no value for 4 more, which may be the harder ones. The tests of the method as it's run here weren't blind: the calculation, and our rules for which values count, were refined after results on those cases had been seen, though nothing was fitted to them. With earlier builds and no larger supercell, a blind test missed our pass mark on 20 donors, whose depths were 0.15 eV from measured ones on average (75% of the mean depth). Formation energies were checked only for 8 interstitial 3d metals in Si, and were 0.43 eV (16%) from measured ones on average, and mostly too low.", "formation_energies": "They are VASP's, all lowered by 0.06 eV, which is our DFT code's difference from it on single points at a charge of +1, each with its own elements. That is because VASP's PAW files here are lighter."}, "values": {"host_band_gap_in_HSE06_eV": 5.6, "stable_charges": [1, 0, -1], "transition_levels": [{"charges": "+1/0", "above_valence_band_eV": 3.41, "below_conduction_band_eV": 2.18}, {"charges": "0/-1", "above_valence_band_eV": 3.71, "below_conduction_band_eV": 1.88}], "formation_energy_with_fermi_level_at_valence_band_top_eV": {"+1": 1.57, "0": 4.98, "-1": 8.7, "-2": 14.68, "-3": 20.84}, "formation_energy_with_fermi_level_in_mid_gap_eV": 4.37, "growth_for_these_energies": {"favours_the_defect": "most", "chemical_potentials_from_elements_at_0_K_eV": {"Pb": 0.0, "Al": -2.23}, "in_equilibrium_with": ["N₂ gas at 1000 K and 1 bar", "elemental Pb"]}, "unpaired_electrons": {"+1": 0, "0": 1, "-1": 0}, "capture_of_a_carrier": {"charge_before": 0, "captures": "hole", "zero_phonon_line_eV": 3.41, "relaxation_energy_eV": 0.88, "mean_phonon_energy_meV": 72, "huang_rhys_factor": 12.3, "classical_barrier_to_nonradiative_capture_eV": 1.83, "emission_peak_if_radiative_eV": 2.53, "emission_width_at_300_K_eV": 0.63}}, "bader_charges": {"method": "Bader's partition of r²SCAN's density in our DFT code, on VASP's structures and spins, in units of e. They are usually much smaller than formal charges.", "by_the_cell's_charge": {"+1": {"guest": 1.62, "atom_that_it_replaces": 2.5, "nearest_neighbours": [{"element": "N", "count": 4, "mean_charge": -2.1, "in_the_perfect_crystal": -2.5}]}, "0": {"guest": 1.22, "atom_that_it_replaces": 2.5, "nearest_neighbours": [{"element": "N", "count": 4, "mean_charge": -2.19, "in_the_perfect_crystal": -2.5}]}, "−1": {"guest": 0.94, "atom_that_it_replaces": 2.5, "nearest_neighbours": [{"element": "N", "count": 4, "mean_charge": -2.32, "in_the_perfect_crystal": -2.5}]}}}, "second_code": {"method": "Our DFT code repeated the stable states in r²SCAN as single points on VASP's structures and spins, with its own PAW files and its own energies of the elements. It then searched each for a lower electronic state, with the spin free and the atoms held. The structures, the band edges, any change in a larger supercell and any hydrogen-like estimate are taken from the first calculation, so those aren't checked.", "levels_above_valence_band": {"(+1/0)": {"VASP_eV": 3.41, "dft_eV": 3.42, "difference_as_percent_of_the_gap": 0.1}, "(0/−1)": {"VASP_eV": 3.71, "dft_eV": 3.71, "difference_as_percent_of_the_gap": -0.1}}, "formation_energy_from_the_elements_in_mid_gap": {"VASP_eV": 6.65, "dft_eV": 6.59, "difference_as_percent": -0.9}, "search_by_charge": {"+1": "It found no state more than 0.05 eV lower.", "0": "It found no state more than 0.05 eV lower.", "−1": "It found no state more than 0.05 eV lower."}}, "g0w0": {"method": "Our DFT code ran G₀W₀ from r²SCAN, without spin–orbit coupling, on the host's own cell, with a k-mesh of 5×5×3, and on the defect's closed shells, with the supercell's 64 sites and one k-point. A closed shell's quasiparticle gives the level with the atoms held, and our own code corrects that for the cell's size, taking its charge as a point. VASP's energy of the relaxation that follows is added where an electron leaves, and subtracted where one arrives. A level that takes several electrons at once is the mean of its steps. These levels weren't converged in the cell's size or checked against measurements, and a d or f level can depend strongly on the functional from which G₀W₀ starts.", "host's_gap_eV": 6.4, "levels": {"(+1/0)": {"r²SCAN's_level_as_percent_of_HSE06's_gap": 61, "G₀W₀'s_level_above_its_valence_band_eV": 3.73, "as_percent_of_its_gap": 58, "steps": [{"from_charge": 1, "to_charge": 0, "G₀W₀'s_level_with_the_atoms_held_eV": 4.65, "r²SCAN's_relaxation_energy_eV": 0.92}]}, "(0/−1)": {"r²SCAN's_level_as_percent_of_HSE06's_gap": 66, "G₀W₀'s_level_above_its_valence_band_eV": 3.93, "as_percent_of_its_gap": 61, "steps": [{"from_charge": -1, "to_charge": 0, "G₀W₀'s_level_with_the_atoms_held_eV": 2.99, "r²SCAN's_relaxation_energy_eV": 0.89, "change_in_a_larger_supercell_eV": 0.04}]}}}}, "HSE06": {"method": {"name": "HSE06 supercell at one k-point, with the atoms relaxed from where r²SCAN left them after a search in PBEsol, and corrected for its size, with r²SCAN's changes of energy in a larger supercell of 156 atoms", "program": "Our DFT code, after the semilocal runs in VASP 6.6.1, with our own scripts for the search, the relaxations and the size correction", "known_error": "As it's run here, 19 levels of single donors were 0.10 eV from measured ones on average, or 32% of their mean depth. It gave no value for 1 more, which may be the harder ones. The tests of the method as it's run here weren't blind: the calculation, and our rules for which values count, were refined after results on those cases had been seen, though nothing was fitted to them. With an earlier build of VASP, no larger supercell and the atoms held, a blind test missed our pass mark on 20 donors, whose depths were 0.13 eV from measured ones on average (59% of the mean depth)."}, "values": {"host_band_gap_eV": 5.6, "stable_charges": [1, 0, -1], "transition_levels": [{"charges": "+1/0", "above_valence_band_eV": 3.47, "below_conduction_band_eV": 2.12}, {"charges": "0/-1", "above_valence_band_eV": 3.62, "below_conduction_band_eV": 1.98}], "capture_of_a_carrier": {"charge_before": 0, "captures": "hole", "zero_phonon_line_eV": 3.47, "relaxation_energy_eV": 0.89, "mean_phonon_energy_meV": 75, "huang_rhys_factor": 12.0, "classical_barrier_to_nonradiative_capture_eV": 1.87, "emission_peak_if_radiative_eV": 2.58, "emission_width_at_300_K_eV": 0.64}}}, "DD-RSH-CAM": {"method": {"name": "DD-RSH-CAM supercell at one k-point, with the atoms relaxed from where r²SCAN left them after a search in PBEsol, and corrected for its size, with r²SCAN's changes of energy in a larger supercell of 156 atoms", "program": "Our DFT code, after the semilocal runs in VASP 6.6.1, with our own scripts for the search, the relaxations and the size correction", "known_error": "As it's run here, 20 levels of single donors were 0.15 eV from measured ones on average, or 50% of their mean depth, and mostly too deep. The tests of the method as it's run here weren't blind: the calculation, and our rules for which values count, were refined after results on those cases had been seen, though nothing was fitted to them. With an earlier build of VASP, no larger supercell and the atoms held, a blind test missed our pass mark on 17 donors, whose depths were 0.19 eV from measured ones on average (79% of the mean depth)."}, "values": {"host_band_gap_eV": 6.4, "stable_charges": [1, 0, -1], "transition_levels": [{"charges": "+1/0", "above_valence_band_eV": 4.15, "below_conduction_band_eV": 2.25}, {"charges": "0/-1", "above_valence_band_eV": 4.3, "below_conduction_band_eV": 2.09}], "capture_of_a_carrier": {"charge_before": 0, "captures": "hole", "zero_phonon_line_eV": 4.15, "relaxation_energy_eV": 0.92, "mean_phonon_energy_meV": 75, "huang_rhys_factor": 12.2, "classical_barrier_to_nonradiative_capture_eV": 2.84, "emission_peak_if_radiative_eV": 3.23, "emission_width_at_300_K_eV": 0.65}}}}, "agreement": "The functionals r²SCAN, HSE06 and DD-RSH-CAM agree that this defect can turn positive (a donor level) or negative (an acceptor level), and that it is stable at a charge of +1, 0 and −1. A level counts here however deep it is, and needn't dope the crystal. Of the levels that can be compared, (+1/0) differs most: r²SCAN, HSE06 and DD-RSH-CAM put it 61%, 62% and 65% of the way up their gaps, and differ by 4% of the gap. These results aren't independent: the hybrids start from r²SCAN's structures and spins, or from each other's, and try no other charge, and r²SCAN takes HSE06's band edges.", "formation_energy_from_the_elements_in_mid_gap": {"about": "The guest comes from its element at 0 K, and any atom that it replaces returns to its own, so no compound limits their chemical potentials. The Fermi level is in the middle of HSE06's gap, and each method has its own lowest charge there. The elements have r²SCAN's structures and magnetic orders in each method, but for weak moments and moves worth under 0.05 eV, and any change that r²SCAN found in a larger supercell is added in each. Unless it's noted otherwise, the r²SCAN and rev-vdW-DF2 values are VASP's, shifted by our DFT code's difference from it on single points in r²SCAN. The HSE06 value comes from the same code and supercells as its levels, with no dispersion forces. The rev-vdW-DF2 value comes from single points in VASP on r²SCAN's structures and spins, at each charge within 0.5 eV of the lowest in r²SCAN. HSE06's and rev-vdW-DF2's formation energies haven't been checked against measurements.", "r²SCAN": {"program": "VASP, shifted towards our DFT code", "charge": 1, "energy_eV": 6.59}, "HSE06": {"program": "our DFT code", "charge": 1, "energy_eV": 6.65, "by_charge_with_fermi_level_at_valence_band_top_eV": {"+1": 3.85, "0": 7.33, "−1": 10.95}}, "rev-vdW-DF2": {"program": "VASP, shifted towards our DFT code", "charge": 1, "energy_eV": 6.62}, "agreement": {"on_the_sign": "they agree", "spread_eV": 0.06, "spread_as_percent_of_the_mean_size": 1}}, "explaining_quantities": {"about": "These are for the first supercell, and the charges that came out stable, except those whose energy is only an estimate. Each functional relaxes from the last one's structure, and stops once it's predicted to gain under 8 meV more (16 in r²SCAN, after its first step), so distances may be a few hundredths of an Å off its own minimum, or still the last one's. One k-point can split bonds that should be equal, by as much as 6% for a soft centre in a narrow gap, and so a splitting of that size doesn't show a real distortion. A guest's move off its site may be false too. Orbitals are Kohn–Sham ones at the supercell's one k-point, which misses the band edges, and count from that functional's own valence-band top with no correction for the cell's charge, so they aren't transition levels. The nearest atoms needn't all be bonded.", "host_band_edges_on_r²SCAN's_structure_with_the_mean_potentials_aligned": {"r²SCAN": {"valence_band_top_eV": 0.0, "conduction_band_bottom_eV": 4.91}, "HSE06": {"valence_band_top_eV": -0.65, "conduction_band_bottom_eV": 4.95}}, "host_static_permittivity_in_r²SCAN_principal_values": [7.8, 7.8, 9.2], "r²SCAN": {"moments_and_shares": "within VASP's atomic spheres", "nearest_atoms_of_the_replaced_atom_Å": {"N": [1.89, 1.89, 1.89, 1.9]}, "by_charge": {"+1": {"nearest_atoms_Å": {"N": [2.1, 2.1, 2.11, 2.13]}, "guest_off_its_site_Å": 0.0, "largest_move_of_a_host_atom_Å": 0.23, "the_cell's_moment_μB": 0, "highest_filled_orbital": {"eV": -0.22, "percent_on_the_guest": 1}, "lowest_empty_orbital": {"eV": 3.46, "percent_on_the_guest": 30}}, "0": {"no_atom_moved_in_this_functional": true, "nearest_atoms_Å": {"N": [2.22, 2.22, 2.24, 2.29]}, "guest_off_its_site_Å": 0.04, "largest_move_of_a_host_atom_Å": 0.43, "the_cell's_moment_μB": 1, "moment_on_the_guest_μB": 0.15, "highest_filled_orbital": {"eV": 2.56, "percent_on_the_guest": 28}, "lowest_empty_orbital": {"eV": 3.35, "percent_on_the_guest": 28}}, "-1": {"nearest_atoms_Å": {"N": [2.26, 2.27, 2.27, 2.58]}, "guest_off_its_site_Å": 0.12, "largest_move_of_a_host_atom_Å": 0.8, "the_cell's_moment_μB": 0, "highest_filled_orbital": {"eV": 2.31, "percent_on_the_guest": 26}, "lowest_empty_orbital": {"eV": 5.33, "percent_on_the_guest": 31}}}}, "HSE06": {"moments_and_shares": "Hirshfeld's and Voronoi's, in our DFT code", "nearest_atoms_of_the_replaced_atom_Å": {"N": [1.89, 1.89, 1.89, 1.9]}, "by_charge": {"+1": {"nearest_atoms_Å": {"N": [2.1, 2.1, 2.1, 2.12]}, "guest_off_its_site_Å": 0.01, "largest_move_of_a_host_atom_Å": 0.22, "the_cell's_moment_μB": 0, "highest_filled_orbital": {"eV": -0.23, "percent_on_the_guest": 0}, "lowest_empty_orbital": {"eV": 4.49, "percent_on_the_guest": 26}}, "0": {"nearest_atoms_Å": {"N": [2.2, 2.2, 2.21, 2.27]}, "guest_off_its_site_Å": 0.05, "largest_move_of_a_host_atom_Å": 0.42, "the_cell's_moment_μB": 1, "moment_on_the_guest_μB": 0.2, "highest_filled_orbital": {"eV": 2.93, "percent_on_the_guest": 25}, "lowest_empty_orbital": {"eV": 4.33, "percent_on_the_guest": 24}}, "-1": {"nearest_atoms_Å": {"N": [2.26, 2.26, 2.27, 2.56]}, "guest_off_its_site_Å": 0.15, "largest_move_of_a_host_atom_Å": 0.82, "the_cell's_moment_μB": 0, "highest_filled_orbital": {"eV": 2.47, "percent_on_the_guest": 22}, "lowest_empty_orbital": {"eV": 5.94, "percent_on_the_guest": 21}}}}, "DD-RSH-CAM": {"moments_and_shares": "Hirshfeld's and Voronoi's, in our DFT code", "nearest_atoms_of_the_replaced_atom_Å": {"N": [1.89, 1.89, 1.89, 1.9]}, "by_charge": {"+1": {"nearest_atoms_Å": {"N": [2.09, 2.09, 2.09, 2.11]}, "guest_off_its_site_Å": 0.01, "largest_move_of_a_host_atom_Å": 0.21, "the_cell's_moment_μB": 0, "highest_filled_orbital": {"eV": -0.24, "percent_on_the_guest": 1}, "lowest_empty_orbital": {"eV": 5.61, "percent_on_the_guest": 26}}, "0": {"nearest_atoms_Å": {"N": [2.2, 2.2, 2.21, 2.27]}, "guest_off_its_site_Å": 0.05, "largest_move_of_a_host_atom_Å": 0.42, "the_cell's_moment_μB": 1, "moment_on_the_guest_μB": 0.19, "highest_filled_orbital": {"eV": 3.12, "percent_on_the_guest": 26}, "lowest_empty_orbital": {"eV": 5.49, "percent_on_the_guest": 24}}, "-1": {"nearest_atoms_Å": {"N": [2.25, 2.26, 2.26, 2.59]}, "guest_off_its_site_Å": 0.13, "largest_move_of_a_host_atom_Å": 0.82, "the_cell's_moment_μB": 0, "highest_filled_orbital": {"eV": 2.67, "percent_on_the_guest": 24}, "lowest_empty_orbital": {"eV": 6.92, "percent_on_the_guest": 20}}}}}, "structure": {"host": {"relaxed_in": "r²SCAN", "relaxed_by": "our DFT code", "cell": {"a": 3.107, "c": 4.979}, "sites": [["Al", "2b", "1/3", "2/3", 0], ["N", "2b", "1/3", "2/3", 0.3816]], "starting_structure": "a measured one from the Crystallography Open Database"}, "defect_in_r²SCAN": {"supercell_vectors_Å": [[7.768, 2.691, -4.979], [-1.554, 8.072, -4.979], [7.768, 2.691, 4.979]], "the_16_nearest_atoms_from_the_guest_by_charge_Å": {"+1": [["N", -1.73, -0.99, -0.66], ["N", -0.01, 1.99, -0.66], ["N", 1.73, -1.0, -0.67], ["N", 0.0, 0.0, 2.13], ["N", 0.0, 0.0, -3.04], ["Al", -0.01, 1.84, -2.56], ["Al", -1.6, -0.91, -2.56], ["Al", 1.59, -0.92, -2.56], ["Al", 1.59, -0.92, 2.57], ["Al", -0.01, 1.84, 2.57], ["Al", -1.6, -0.92, 2.57], ["Al", -1.59, -2.74, 0.01], ["Al", 1.58, 2.75, 0.01], ["Al", 3.18, 0.0, 0.01], ["Al", 1.59, -2.75, 0.01], ["Al", -3.18, 0.01, 0.01]], "0": [["N", -1.81, -1.03, -0.76], ["N", -0.01, 2.09, -0.76], ["N", 1.82, -1.05, -0.77], ["N", 0.0, 0.0, 2.29], ["N", -0.01, 0.01, -3.11], ["Al", -1.6, -0.91, 2.54], ["Al", -0.01, 1.85, 2.55], ["Al", 1.6, -0.92, 2.55], ["Al", -1.59, -2.72, -0.05], ["Al", 1.57, 2.74, -0.05], ["Al", 1.6, -2.74, -0.05], ["Al", 3.18, -0.01, -0.05], ["Al", -3.18, 0.0, -0.04], ["Al", -1.58, 2.76, -0.04], ["Al", -1.6, -0.91, -2.61], ["Al", -0.01, 1.84, -2.61]], "-1": [["N", -0.02, 2.08, -0.89], ["N", -1.81, -1.03, -0.89], ["N", 1.81, -1.04, -0.89], ["N", 0.0, 0.0, 2.58], ["Al", -0.01, 1.84, 2.51], ["Al", -1.6, -0.91, 2.51], ["Al", 1.6, -0.92, 2.52], ["Al", -1.59, -2.69, -0.14], ["Al", 1.54, 2.72, -0.14], ["Al", 3.15, -0.03, -0.14], ["Al", 1.6, -2.72, -0.14], ["Al", -1.56, 2.74, -0.14], ["Al", -3.16, -0.02, -0.14], ["N", -0.01, 0.0, -3.26], ["Al", 1.57, -0.91, -2.72], ["Al", -0.01, 1.82, -2.72]]}}}, "notes": {"on all the methods": ["Charges from +1 to −3 were calculated, in a supercell of 64 atoms whose images lie 9.6 Å apart. There, at one mean-value k-point, away from Γ, VASP relaxed 38 defect structures with PBEsol, and then, with r²SCAN, the best at each charge that the defect held. A relaxation stops, often at its first step in the second functional, once it is predicted to gain under 4 meV more in the first or 8 meV in the second (16 after its first step), and that gain is counted. One that runs out of steps may have up to 50 meV left. The size correction (after Kumagai and Oba) uses a static permittivity of 7.8 to 9.2 by axis. Of the structures in PBEsol, 16 began from random distortions, at charges of +1, 0, −1 and −2. Where PBEsol left other forms near the best there, the lowest few were relaxed in r²SCAN too. Last, two in PBEsol began from the best structure of a nearby charge. That stage found no clearly lower state that is counted.", "Spin–orbit coupling is left out, and could move a level in the 6p shell of Pb by half an eV or more, though hardly one in its 6s shell.", "Only the nearest neighbours are listed, so longer bonds may be left out.", "Every value leaves out spin–orbit coupling, which in r²SCAN hardly changes the host's gap.", "The host was relaxed with its symmetry kept. On a coarser k-mesh that both codes took, VASP's gap with the supercell's PAW files differs from our DFT code's in HSE06 by −0.013 eV (−0.2%), and in DD-RSH-CAM by −0.056 eV (−0.9%). The conduction-band bottom is set by our DFT code's gap, so depths below it from VASP's cells would change by as much against VASP's own.", "DD-RSH-CAM's share of exact exchange comes from the electronic permittivity in r²SCAN, and wasn't made self-consistent. Fitted to the screening in the random-phase approximation on r²SCAN's bands, its inverse range is 1.43 Å⁻¹.", "The search can still miss a lower structure. In 91 settled defects of a random sample, twelve further random starting structures at each charge that they held lowered the least energy at some Fermi level by over 0.1 eV in 11, in r²SCAN's first supercell. The median of those falls was 0.4 eV (17% of the gap), and the largest 1.9 eV. Counting unstable charges too, 27 of 424 states fell by over 0.1 eV. This record's values include no such further random structures.", "To scale any error here, 0.1 eV is 1.8% of this crystal's gap in HSE06. The tests and other runs of ours that the methods' notes cite mostly used earlier builds of the programs."], "on r²SCAN": ["Aligned by the mean electrostatic potential, HSE06's valence-band top lies 0.65 eV below r²SCAN's, and its conduction-band bottom 0.04 eV above r²SCAN's, whose gap is 4.91 eV with the supercell's settings. Unless it is said below, a deep level stays put while those edges move, so its depth changes by that edge's shift.", "With r²SCAN, VASP also relaxed the states that are stable or nearly so in a larger supercell, of 156 atoms whose images lie 12.3 Å apart, and corrected them likewise. That changed their energies by −0.07 eV at +1, −0.07 eV at 0 and −0.02 eV at −1. The results include those changes, while the structures and the relaxation that follows a capture are the first cell's. Any other charge takes the change of the nearest one that was repeated. Counting from the valence-band top, the first cell alone gave (+1/0) at 3.42 eV; (0/−1) at 3.67 eV.", "At a charge of +1, it has 4 N at 2.10 to 2.13 Å, where Al had 4 N at 1.89 Å. At a charge of 0, with one unpaired electron and 88% of the atoms' spin on four N and one Pb, it has 4 N at 2.22 to 2.29 Å, where Al had 4 N at 1.89 Å. At a charge of −1, it has 4 N at 2.26 to 2.58 Å, where Al had 4 N at 1.89 Å, and one N atom has moved 0.8 Å away from the defect's site.", "At a charge of 0 the defect can capture a hole from the valence-band top, which frees 3.41 eV. The atoms then move, by 1.3 amu^½ Å in mass-weighted distance, and give 0.88 eV to phonons, so the emission peaks at 2.53 eV. Of that relaxation, 0.23 eV is the correction for the cell's size, mostly for the ions' polarisation beyond it. The motion and its forces are only those within the cell. By the forces that set off that motion, the phonons' mean energy is 72 meV, and so the Huang–Rhys factor is 12. That makes the band 0.59 eV wide at half its height in the cold, and 0.63 eV at 300 K. The two states' parabolas cross 1.8 eV up, which is the classical barrier to capture without light. Any error in HSE06's gap passes into these energies. Stiff modes rule the phonons' mean energy, so the Huang–Rhys factor is a lower bound. In our tests of an earlier version of this method in GaN, emission peaks were 0.15 to 0.9 eV too low, or 4 to 26% of its gap.", "N₂ is taken as no richer than at 1000 K and 1 bar, and all else is at 0 K.", "HSE06 often makes so wide a gap too narrow, by a few tenths of an eV or, in the widest, by over 2 eV, so levels may lie further from one edge or both than is given, and one just inside the true gap may be missed. The edges' error also passes into the formation energies of charged states, and of those with a shallow or localised carrier.", "The chemical potentials rest on energies at 0 K in r²SCAN, by our DFT code, of the elements, the host and any competing phases, each relaxed within its symmetry and searched for lower magnetic states in small cells. Those phases were picked from lists of known and predicted crystals by earlier calculations and learned potentials' estimates, so one may have been missed. Unmeasured cells that seem to be only the host with a little of the guest weren't counted."], "on HSE06": ["Our DFT code then relaxed the perfect cell and five of the defect's structures in HSE06, on the same lattice. The perfect cell's atoms hardly moved. The valence-band top and the gap of 5.60 eV are HSE06's by our DFT code for the crystal's own cell, whose atoms were relaxed likewise, but on a k-mesh and with its symmetry kept. That hardly changed the gap.", "At each structure's end our DFT code searched for a lower electronic state, with the net spin free. The atoms were held in that search, so it can miss a state that is lower only once they have moved. For the states that count it found none more than 0.03 eV lower.", "With r²SCAN, VASP also relaxed the states that are stable or nearly so in a larger supercell, of 156 atoms whose images lie 12.3 Å apart, and corrected them likewise. That changed their energies by −0.07 eV at +1, −0.07 eV at 0 and −0.02 eV at −1. HSE06 wasn't run in that cell, and its energies at those charges are given the same changes. Any other charge takes the change of the nearest one that was repeated.", "As the Fermi level rises through the gap, the defect's charge goes from +1 to 0, then −1. (+1/0) lies 3.47 eV above the valence-band top and 2.12 eV below the conduction-band bottom. (0/−1) lies 3.62 eV above the valence-band top and 1.98 eV below the conduction-band bottom.", "Counting from the valence-band top, the study from r²SCAN's energies, in the same gap, has (+1/0) at 3.41 eV; (0/−1) at 3.71 eV.", "At a charge of +1, it has 4 N at 2.10 Å, where Al had 4 N at 1.89 Å. At a charge of 0, with one unpaired electron and 81% of the atoms' spin on one Pb and four N, it has 4 N at 2.20 to 2.27 Å, where Al had 4 N at 1.89 Å. At a charge of −1, it has 4 N at 2.26 to 2.56 Å, where Al had 4 N at 1.89 Å, and one N atom has moved 0.8 Å away from the defect's site.", "The defect's own relaxation in HSE06 gained 0.00 eV at +1, 0.01 eV at 0, 0.01 eV at −1, 0.01 eV at −2 and 0.01 eV at −3.", "At a charge of 0 the defect can capture a hole from the valence-band top, which frees 3.47 eV. The atoms then move, by 1.2 amu^½ Å in mass-weighted distance, and give 0.89 eV to phonons, so the emission peaks at 2.58 eV. Of that relaxation, 0.24 eV is the correction for the cell's size, mostly for the ions' polarisation beyond it. The motion and its forces are only those within the cell. By the forces that set off that motion, the phonons' mean energy is 75 meV, and so the Huang–Rhys factor is 12. That makes the band 0.61 eV wide at half its height in the cold, and 0.64 eV at 300 K. The two states' parabolas cross 1.9 eV up, which is the classical barrier to capture without light. Any error in HSE06's gap passes into these energies. Stiff modes rule the phonons' mean energy, so the Huang–Rhys factor is a lower bound. This hybrid's light, as it's calculated here, wasn't checked against measurement.", "The charge 0 is stable by only 0.07 eV, which is within this method's error, so it may not be stable at all. HSE06 often makes so wide a gap too narrow, by a few tenths of an eV or, in the widest, by over 2 eV, so levels may lie further from one edge or both than is given, and one just inside the true gap may be missed."], "on DD-RSH-CAM": ["Our DFT code then relaxed the perfect cell and six of the defect's structures in DD-RSH-CAM, on the same lattice. The perfect cell's atoms hardly moved. The valence-band top and the gap of 6.40 eV are DD-RSH-CAM's by our DFT code for the crystal's own cell, whose atoms were relaxed likewise, but on a k-mesh and with its symmetry kept. That hardly changed the gap. DD-RSH-CAM's share of exact exchange falls from 100% at short range to 24% at long range, which is the inverse of the crystal's electronic permittivity, and is half way between at 0.3 Å.", "At each structure's end our DFT code searched for a lower electronic state, with the net spin free. The atoms were held in that search, so it can miss a state that is lower only once they have moved. For the states that count it found none more than 0.03 eV lower.", "With r²SCAN, VASP also relaxed the states that are stable or nearly so in a larger supercell, of 156 atoms whose images lie 12.3 Å apart, and corrected them likewise. That changed their energies by −0.07 eV at +1, −0.07 eV at 0 and −0.02 eV at −1. DD-RSH-CAM wasn't run in that cell, and its energies at those charges are given the same changes. Any other charge takes the change of the nearest one that was repeated.", "As the Fermi level rises through the gap, the defect's charge goes from +1 to 0, then −1. (+1/0) lies 4.15 eV above the valence-band top and 2.25 eV below the conduction-band bottom. (0/−1) lies 4.30 eV above the valence-band top and 2.09 eV below the conduction-band bottom.", "Counting from the valence-band top, the study from r²SCAN's energies, in HSE06's gap of 5.6 eV, has (+1/0) at 3.41 eV; (0/−1) at 3.71 eV. That puts (+1/0) 2.18 eV and (0/−1) 1.88 eV below HSE06's conduction-band bottom.", "At a charge of +1, it has 4 N at 2.10 Å, where Al had 4 N at 1.89 Å. At a charge of 0, with one unpaired electron and 82% of the atoms' spin on four N and one Pb, it has 4 N at 2.20 to 2.27 Å, where Al had 4 N at 1.89 Å. At a charge of −1, it has 4 N at 2.25 to 2.59 Å, where Al had 4 N at 1.89 Å, and one N atom has moved 0.8 Å away from the defect's site.", "The defect's own relaxation in DD-RSH-CAM gained 0.00 eV at +1, 0.02 eV at 0, 0.01 eV at −1, 0.01 eV at −2 and 0.02 eV at −3.", "At a charge of 0 the defect can capture a hole from the valence-band top, which frees 4.15 eV. The atoms then move, by 1.3 amu^½ Å in mass-weighted distance, and give 0.92 eV to phonons, so the emission peaks at 3.23 eV. Of that relaxation, 0.25 eV is the correction for the cell's size, mostly for the ions' polarisation beyond it. The motion and its forces are only those within the cell. By the forces that set off that motion, the phonons' mean energy is 75 meV, and so the Huang–Rhys factor is 12. That makes the band 0.62 eV wide at half its height in the cold, and 0.65 eV at 300 K. The two states' parabolas cross 2.8 eV up, which is the classical barrier to capture without light. Any error in DD-RSH-CAM's gap passes into these energies. Stiff modes rule the phonons' mean energy, so the Huang–Rhys factor is a lower bound. This hybrid's light, as it's calculated here, wasn't checked against measurement.", "The charge 0 is stable by only 0.07 eV, which is within this method's error, so it may not be stable at all."]}, "run_times": ["HSE06 single point, with a search for lower states, in our DFT code, 2 runs (64 atoms): 76 to 99 s each on 8 vCPUs (AMD EPYC, Intel Xeon).", "HSE06 relaxation, with a search for lower states, in our DFT code, 6 runs (64 atoms): 37 to 364 s each on 8 vCPUs (AMD EPYC, Intel Xeon).", "HSE06 band edges of the host in our DFT code, 2 runs (4 atoms): 5 to 7 s each on 16 vCPUs (AMD EPYC, Intel Xeon).", "HSE06 relaxation of the host's own cell in our DFT code (4 atoms): 16 s on 8 vCPUs (Intel Xeon).", "DD-RSH-CAM single point, with a search for lower states, in our DFT code, 2 runs (64 atoms): 127 to 141 s each on 8 vCPUs (AMD EPYC, Intel Xeon).", "DD-RSH-CAM relaxation, with a search for lower states, in our DFT code, 7 runs (64 atoms): 60 to 740 s each on 8 vCPUs (AMD EPYC, Intel Xeon).", "DD-RSH-CAM band edges of the host in our DFT code (4 atoms): 6 s on 16 vCPUs (AMD EPYC).", "DD-RSH-CAM relaxation of the host's own cell in our DFT code (4 atoms): 20 s on 8 vCPUs (Intel Xeon).", "HSE06 single point of a reference in our DFT code, 2 runs (1 atoms): 12 to 34 s each on 8 vCPUs (AMD EPYC).", "r²SCAN single point, with a search for lower states, in our DFT code, 4 runs (64 atoms): 21 to 102 s each on 8 vCPUs (AMD EPYC).", "r²SCAN single point of a reference in our DFT code, 2 runs (1 atoms): 3 s each on 8 vCPUs (AMD EPYC).", "G₀W₀ of the host in our DFT code (4 atoms): 4 s on 16 vCPUs (AMD EPYC).", "G₀W₀ of a doped supercell in our DFT code, 2 runs (64 atoms): 19 to 54 s each on 16 vCPUs (AMD EPYC)."]}